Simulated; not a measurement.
{"formula": "SrTi(PO4)2", "space_group": "C2/c", "property": "Seebeck coefficient against doping and temperature", "of": {"carriers": "holes"}, "method": {"name": "Boltzmann equation at a constant relaxation time, on r²SCAN's bands with spin–orbit coupling", "program": "The DFT code and BoltzTraP2 26.3.1"}, "notes": ["BoltzTraP2 interpolated the bands from 132 k-points that symmetry leaves distinct, and misses further points near the edges by about 1 meV.", "Each mass is that of one parabolic band with as many holes and the same conductivity or Seebeck coefficient.", "The values without an axis are for grains of all orientations side by side. In so low a symmetry the axes are the conductivity's principal ones, which are found anew at each doping and temperature.", "While one sign of carrier conducts, the coefficient depends on how the relaxation time changes with energy, and not on its length. The second set of values has scattering in proportion to the density of states, which in doped crystals missed measurements by more, nearly always falling short, and sometimes had the wrong sign.", "Doping only moves the Fermi level in the static crystal's bands, which is crude at 10²¹ per cm³. Phonon drag and polarons are left out, and whether the crystal can be so doped or so heated isn't calculated.", "The remaining notes are on the crystal's structure and ground state.", "In a wide-gap oxide of Ti, V, Nb, Ta, Mo or W, the gap in r²SCAN is typically 0 to 15% below the measured edge of absorption, by our tests."], "caution": "Some of these results are doubtful; see the notes after them.", "structure": {"cell": {"a": 16.503, "b": 5.186, "c": 8.154, "beta": 116.66}, "sites": [["Sr", "4e", 0, 0.6839, 0.25], ["Ti", "4c", 0.25, 0.25, 0], ["P", "8f", 0.1422, 0.2375, 0.256], ["O", "8f", 0.0483, 0.2825, 0.1036], ["O", "8f", 0.1455, 0.0227, 0.8525], ["O", "8f", 0.1653, 0.4591, 0.3986], ["O", "8f", 0.2164, 0.2307, 0.1917]], "relaxed_in": "r²SCAN", "starting_structure": "a measured one from the Crystallography Open Database"}, "values": {"net_doping_per_cm3": [1e+18, 1e+19, 1e+20, 1e+21], "seebeck_coefficient_microvolt_per_K": {"300 K": [758, 560, 362, 169], "600 K": [816, 617, 419, 220], "900 K": [842, 643, 445, 245]}, "seebeck_coefficient_with_scattering_by_density_of_states_microvolt_per_K": {"300 K": [718, 520, 325, 148], "600 K": [790, 591, 393, 196], "900 K": [819, 620, 422, 223]}, "seebeck_coefficient_by_axis_microvolt_per_K": {"best conducting": {"300 K": [758, 560, 362, 166], "600 K": [812, 613, 415, 216], "900 K": [837, 638, 440, 240]}, "second": {"300 K": [758, 559, 362, 168], "600 K": [813, 615, 416, 218], "900 K": [839, 640, 442, 242]}, "third": {"300 K": [766, 568, 372, 196], "600 K": [851, 653, 455, 258], "900 K": [878, 680, 482, 282]}}, "conductivity_over_relaxation_time_1e18_per_ohm_m_s": {"300 K": [0.0067, 0.067, 0.67, 6.6], "600 K": [0.006, 0.059, 0.59, 5.8], "900 K": [0.0049, 0.049, 0.49, 4.7]}, "conductivity_over_relaxation_time_by_axis_1e18_per_ohm_m_s": {"best conducting": {"300 K": [0.01, 0.1, 1.0, 10], "600 K": [0.0091, 0.091, 0.91, 8.7], "900 K": [0.0074, 0.074, 0.73, 7.0]}, "second": {"300 K": [0.0083, 0.083, 0.83, 8.1], "600 K": [0.0073, 0.073, 0.72, 7.0], "900 K": [0.0059, 0.059, 0.59, 5.7]}, "third": {"300 K": [0.0014, 0.014, 0.14, 1.3], "600 K": [0.0015, 0.015, 0.15, 1.5], "900 K": [0.0015, 0.015, 0.15, 1.5]}}, "fermi_level_below_the_valence_band_top_eV": {"300 K": [-0.16, -0.1, -0.04, 0.03], "600 K": [-0.38, -0.26, -0.14, -0.01], "900 K": [-0.61, -0.44, -0.26, -0.07]}, "conductivity_mass_in_electron_masses": {"300 K": [4.2, 4.2, 4.2, 4.3], "600 K": [4.7, 4.7, 4.8, 4.9], "900 K": [5.7, 5.7, 5.7, 6.0]}, "seebeck_mass_in_electron_masses": {"300 K": [7.8, 7.8, 7.7, 7.3], "600 K": [6.1, 6.1, 6.0, 5.7], "900 K": [4.9, 4.9, 4.9, 4.7]}, "highest_power_factor_over_relaxation_time_1e10_W_per_m_K2_s": {"300 K": 19, "600 K": 28, "900 K": 28}, "doping_at_that_power_factor_per_cm3": {"300 K": 1e+21, "600 K": 1e+21, "900 K": 1e+21}, "seebeck_coefficient_at_that_power_factor_microvolt_per_K": {"300 K": 169, "600 K": 220, "900 K": 245}, "gap_of_these_bands_eV": 3.22}, "ground_state": {"method": "r²SCAN", "program": "dft", "energy_above_hull_meV_per_atom": 0, "magnetic_order": "none"}, "notes_on_the_results": {"notes": ["The bands have a gap of 3.22 eV, against a gap of 3.22 eV without spin–orbit coupling.", "Within 0.3 eV of their top, the valence bands have maxima at the zone-boundary point k = (1, 0, 0) (one valley), at a point near k = (1.11, 0, −0.15) (2 valleys, 0.01 eV lower), at the zone-boundary point k = (1, 0, 0) (one valley, 0.07 eV lower), at the zone-boundary point k = (1, 0, 0) (one valley, 0.16 eV lower) and further off at other points. Here k is in the reciprocal axes of the conventional cell. Valleys with a barrier of under 15 meV between them count as one.", "The highest power factor is sought among the dopings of 10¹⁷ to 10²¹ per cm³ that give the coefficient the carriers' own sign, and leave the Fermi level within 0.5 eV of the gap. At 300, 600 and 900 K it is still rising at one of those limits."], "on_the_method": {"known_error": "In our only tests with gaps over 1 eV in r²SCAN, on three oxides and TiCoSb, whose gaps reach 2.2 eV, it fell short of all 14 measured coefficients, typically by a third."}}, "run_times": {"this_property": ["r²SCAN+SOC single point with band energies, 2 runs (24 atoms, 36 k-points): 32 s (bands at 40 k-points) and 74 s (bands at 124 k-points) on 16 vCPUs (AMD EPYC).", "BoltzTraP2, band interpolation and Boltzmann transport (24 atoms, 18 bands, 132 irreducible k-points): 6 s on 4 vCPUs (AMD EPYC).", "BoltzTraP2, band interpolation and search for valleys (24 atoms, 18 bands, 132 irreducible k-points): 2 s on 4 vCPUs (AMD EPYC).", "Together these used 29 vCPU-minutes."]}}